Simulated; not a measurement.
{"series": "Capture at the levels of S_O in β-Ga₂O₃", "what_changes": "the charge", "about": "These values are gathered from the members' own records, and the series may have further members that aren't given here. A pair of members is compared in the methods that have both. The methods disagree on it if two put it in opposite orders, each by more than any stated margin, and it's otherwise too close to tell if one is within that margin. Signs are counted likewise. A percentage is null where the mean size is within the margin. Agreement between methods doesn't show that they're right.", "quantities": [{"quantity": "the level above the valence band, in eV", "methods_and_checks": ["DFT, in supercells of 120 to 224 sites, with the screened hybrid HSE06, r²SCAN with 1/ε∞ of exact exchange (DD-r²SCAN), the middle-range hybrid HISS and plain r²SCAN. Each has its own band edges and its own curves, along the line between the two charges' minima. A small v is a vacancy. HSE06's levels passed their lab check, missing 55 measured ones, mostly in Si, Ge and GaN, by 0.13 eV on average (10% of the gap), while HISS's and r²SCAN's failed it. HSE06's differences within a host missed by 0.14 eV, nearly their own mean size, its only three in oxides were about 0.4 eV too shallow, and no gate oxide or silicon nitride was checked."], "members": [{"member": "(+4/+3)", "note": "It lies on site 1 of O's 3 kinds (3 Ga at a mean 1.91 Å in the crystal). +3 is never the stable charge. Its own record has further notes. In S_O(+4), S has left its site. The search for starts, in HSE06 or r²SCAN, met a state well under its own lowest S_O(+4), at this charge or another, in which the host had rearranged further or another defect had formed. That state wasn't taken as a start.", "HSE06": 1.81, "DD-r²SCAN": 2.42, "HISS": 2.51, "r²SCAN": 0.67}, {"member": "(+3/+2)", "note": "It lies on site 1 of O's 3 kinds (3 Ga at a mean 1.91 Å in the crystal). +3 is never the stable charge. It's outside the gap in r²SCAN.", "HSE06": 0.55, "DD-r²SCAN": 1.21, "HISS": 1.09}, {"member": "(+2/+1)", "note": "It lies on site 1 of O's 3 kinds (3 Ga at a mean 1.91 Å in the crystal). +1 is never the stable charge. Its own record has further notes.", "HSE06": 2.07, "DD-r²SCAN": 2.63, "HISS": 2.72, "r²SCAN": 0.9}, {"member": "(+1/0)", "note": "It lies on site 1 of O's 3 kinds (3 Ga at a mean 1.91 Å in the crystal). +1 is never the stable charge.", "HSE06": 1.05, "DD-r²SCAN": 1.73, "HISS": 1.61, "r²SCAN": 0.38}]}, {"quantity": "the mean of the two charges' relaxation energies, in eV", "methods_and_checks": ["DFT, in supercells of 120 to 224 sites, with the screened hybrid HSE06, r²SCAN with 1/ε∞ of exact exchange (DD-r²SCAN), the middle-range hybrid HISS and plain r²SCAN. Each has its own band edges and its own curves, along the line between the two charges' minima. A small v is a vacancy. These missed their lab check: 20 in HSE06, mostly in GaN, were too large by 0.17 eV on average (53% of their mean), as an offset and not a factor, though changes within a host were good to 28%."], "members": [{"member": "(+4/+3)", "note": "It lies on site 1 of O's 3 kinds (3 Ga at a mean 1.91 Å in the crystal). +3 is never the stable charge. Its own record has further notes. In S_O(+4), S has left its site. HSE06's, DD-r²SCAN's, HISS's and r²SCAN's rest on an extended curve. In r²SCAN the relaxation energy of S_O(+4) is from a calculated point that the curves leave out, where the carrier has partly spread."}, {"member": "(+3/+2)", "note": "It lies on site 1 of O's 3 kinds (3 Ga at a mean 1.91 Å in the crystal). +3 is never the stable charge. r²SCAN's rests on an extended curve.", "HSE06": 1.13, "DD-r²SCAN": 1.23, "HISS": 1.27, "r²SCAN": 0.97}, {"member": "(+2/+1)", "note": "It lies on site 1 of O's 3 kinds (3 Ga at a mean 1.91 Å in the crystal). +1 is never the stable charge. Its own record has further notes. HSE06's, DD-r²SCAN's, HISS's and r²SCAN's rest on an extended curve. In r²SCAN the relaxation energy of S_O(+2) is from a calculated point that the curves leave out, where the carrier has partly spread.", "HSE06": 2.61, "DD-r²SCAN": 2.98, "HISS": 3.2}, {"member": "(+1/0)", "note": "It lies on site 1 of O's 3 kinds (3 Ga at a mean 1.91 Å in the crystal). +1 is never the stable charge. r²SCAN's rests on an extended curve.", "HSE06": 1.03, "DD-r²SCAN": 1.05, "HISS": 1.1, "r²SCAN": 0.75}]}, {"quantity": "the classical barrier to capturing an electron, in eV, where the level is in the gap and the curves give one under 2.5", "methods_and_checks": ["DFT, in supercells of 120 to 224 sites, with the screened hybrid HSE06, r²SCAN with 1/ε∞ of exact exchange (DD-r²SCAN), the middle-range hybrid HISS and plain r²SCAN. Each has its own band edges and its own curves, along the line between the two charges' minima. A small v is a vacancy. These missed their lab check: half of 16 in HSE06 were 0.12 to 2.3 eV where the measured activation energy is under 0.09, so a high one doesn't show that the real capture is slow."], "members": [{"member": "(+4/+3)", "note": "It lies on site 1 of O's 3 kinds (3 Ga at a mean 1.91 Å in the crystal). +3 is never the stable charge. Its own record has further notes. In S_O(+4), S has left its site. HSE06's, DD-r²SCAN's, HISS's and r²SCAN's rest on an extended curve.", "HISS": 0.0}, {"member": "(+3/+2)", "note": "It lies on site 1 of O's 3 kinds (3 Ga at a mean 1.91 Å in the crystal). +3 is never the stable charge."}, {"member": "(+2/+1)", "note": "It lies on site 1 of O's 3 kinds (3 Ga at a mean 1.91 Å in the crystal). +1 is never the stable charge. Its own record has further notes. HSE06's, DD-r²SCAN's, HISS's and r²SCAN's rest on an extended curve.", "HSE06": 0.03, "DD-r²SCAN": 0.0, "r²SCAN": 0.03}, {"member": "(+1/0)", "note": "It lies on site 1 of O's 3 kinds (3 Ga at a mean 1.91 Å in the crystal). +1 is never the stable charge."}]}, {"quantity": "the classical barrier to capturing a hole, in eV, where the level is in the gap and the curves give one under 2.5", "methods_and_checks": ["DFT, in supercells of 120 to 224 sites, with the screened hybrid HSE06, r²SCAN with 1/ε∞ of exact exchange (DD-r²SCAN), the middle-range hybrid HISS and plain r²SCAN. Each has its own band edges and its own curves, along the line between the two charges' minima. A small v is a vacancy. These missed their lab check: half of 16 in HSE06 were 0.12 to 2.3 eV where the measured activation energy is under 0.09, so a high one doesn't show that the real capture is slow."], "members": [{"member": "(+4/+3)", "note": "It lies on site 1 of O's 3 kinds (3 Ga at a mean 1.91 Å in the crystal). +3 is never the stable charge. Its own record has further notes. In S_O(+4), S has left its site. r²SCAN's rests on an extended curve."}, {"member": "(+3/+2)", "note": "It lies on site 1 of O's 3 kinds (3 Ga at a mean 1.91 Å in the crystal). +3 is never the stable charge.", "HSE06": 0.07, "DD-r²SCAN": 0.0, "HISS": 0.0}, {"member": "(+2/+1)", "note": "It lies on site 1 of O's 3 kinds (3 Ga at a mean 1.91 Å in the crystal). +1 is never the stable charge. Its own record has further notes."}, {"member": "(+1/0)", "note": "It lies on site 1 of O's 3 kinds (3 Ga at a mean 1.91 Å in the crystal). +1 is never the stable charge. r²SCAN's rests on an extended curve.", "HISS": 0.09, "r²SCAN": 0.04}]}]}